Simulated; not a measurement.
{"formula": "Lu6UO12", "space_group": "R-3", "property": "phonon spectrum", "method": {"name": "harmonic phonons by finite displacements in r²SCAN", "program": "The DFT code for the forces and phonopy 4.13 for the interpolation, with our own scripts for the force constants and sums", "known_error": "In our tests of r²SCAN on insulators without moments, the highest optical frequency at Γ, without any longitudinal shift, was typically 1.3% from the measured one (91 crystals) and the entropy at 298 K 1.2% (62), with nine in ten within about 6 and 4%, but one soft polar mode was 30% too low."}, "notes": ["The force constants are from frozen waves at 4 distinct wavevectors, on a superlattice that is at least 12 Å across.", "The LO–TO splitting is from Born charges and ε∞ found by perturbation theory with r²SCAN.", "The sums over the modes are given whether or not the crystal survives to each temperature, and leave out anharmonicity and thermal expansion.", "An instability between the calculated wavevectors could be missed, as could a weak one to a uniform strain.", "The Debye temperature is that of a Debye spectrum with the same mean frequency, and can lie far from the usual one, which rests on the sound waves.", "The dispersion's lines are in the reciprocal axes of the conventional cell, and run from Γ up to the wave that doubles the primitive cell. A point with * is interpolated, which is least sure for the lowest branches, and can make a real mode imaginary. At ζ = 0 the longitudinal modes have their shift for that direction.", "Wavevectors q are in the reciprocal axes of the conventional cell. After ≡ comes the shortest equivalent one.", "The vibrations are calculated without spin–orbit coupling, which can shift them with such heavy atoms.", "The remaining notes are on the crystal's structure and ground state.", "Where empty 5f levels set the gap, that in r²SCAN can be far narrower than a hybrid functional's, and we haven't tested it against measurement.", "With spin–orbit coupling a gap in r²SCAN is usually too narrow, so it needn't be nearer the real one than the gap without."], "structure": {"cell": {"a": 9.786, "c": 9.169}, "sites": [["Lu", "18f", 0.0348, 0.2495, 0.6399], ["U", "3a", 0, 0, 0], ["O", "18f", 0.0281, 0.2178, 0.3955], ["O", "18f", 0.0312, 0.1966, 0.884]], "relaxed_in": "r²SCAN", "starting_structure": "a calculated one from the Materials Project"}, "values": {"has_imaginary_modes": false, "highest_frequency_cm-1": 735, "optical_frequencies_at_gamma_cm-1": [85, 85, 96, 101, 101, 110, 118, 120, 120, 127, 138, 138, 151, 165, 165, 178, 184, 184, 236, 245, 245, 254, 254, 264, 321, 321, 330, 344, 344, 350, 370, 375, 375, 387, 387, 390, 403, 403, 408, 415, 415, 470, 512, 512, 512, 522, 533, 533, 579, 579, 585, 632, 632, 734], "frequencies_at_zone_boundary_cm-1": {"q = (0, 1/2, 1) ≡ (1/2, 1/2, 0)": [43, 69, 79, 85, 91, 92, 97, 100, 108, 113, 116, 126, 129, 138, 145, 154, 155, 172, 173, 187, 194, 194, 219, 253, 256, 276, 298, 307, 320, 322, 330, 342, 342, 351, 364, 379, 383, 387, 397, 407, 413, 446, 450, 460, 466, 487, 507, 508, 528, 552, 558, 590, 610, 620, 620, 671, 731], "q = (0, 0, 3/2) ≡ (0, 1, 1/2)": [55, 63, 63, 90, 103, 105, 105, 108, 108, 110, 110, 120, 120, 126, 154, 154, 166, 172, 172, 180, 192, 198, 221, 221, 261, 261, 283, 307, 307, 308, 346, 346, 364, 371, 371, 381, 381, 384, 390, 410, 410, 440, 447, 447, 474, 474, 490, 520, 520, 552, 556, 592, 632, 632, 644, 644, 729], "q = (1/2, 0, 1/2)": [66, 68, 70, 70, 81, 91, 92, 98, 113, 115, 118, 124, 127, 134, 137, 151, 158, 166, 178, 184, 195, 208, 245, 254, 255, 265, 286, 309, 317, 325, 336, 348, 350, 352, 369, 381, 390, 390, 393, 408, 417, 442, 442, 463, 472, 492, 498, 525, 540, 544, 549, 586, 588, 624, 628, 662, 733]}, "dispersion_cm-1": {"(ζ, 0, 0)": {"ζ = 0": [0, 0, 0, 85, 85, 96, 101, 107, 110, 118, 120, 120, 127, 138, 147, 151, 165, 170, 178, 184, 184, 236, 245, 247, 254, 254, 264, 321, 321, 330, 344, 350, 368, 370, 375, 387, 387, 390, 394, 403, 403, 408, 415, 470, 495, 512, 512, 512, 522, 533, 558, 579, 585, 632, 632, 667, 734], "ζ = 3/4*": [55, 66, 75, 84, 87, 91, 99, 101, 109, 114, 120, 123, 129, 134, 145, 154, 155, 163, 183, 183, 195, 202, 226, 233, 267, 282, 285, 312, 317, 320, 337, 339, 354, 359, 361, 375, 381, 388, 394, 409, 422, 440, 443, 459, 463, 488, 498, 515, 520, 550, 563, 592, 605, 618, 637, 663, 732], "ζ = 3/2": [43, 69, 79, 85, 91, 92, 97, 100, 108, 113, 116, 126, 129, 138, 145, 154, 155, 172, 173, 187, 194, 194, 219, 253, 256, 276, 298, 307, 320, 322, 330, 342, 342, 351, 364, 379, 383, 387, 397, 407, 413, 446, 450, 460, 466, 487, 507, 508, 528, 552, 558, 590, 610, 620, 620, 671, 731]}, "(ζ, ζ, 0)": {"ζ = 0": [0, 0, 0, 85, 85, 96, 101, 107, 110, 118, 120, 120, 127, 138, 147, 151, 165, 170, 178, 184, 184, 236, 245, 247, 254, 254, 264, 321, 321, 330, 344, 350, 368, 370, 375, 387, 387, 390, 394, 403, 403, 408, 415, 470, 495, 512, 512, 512, 522, 533, 558, 579, 585, 632, 632, 667, 734], "ζ = 1/3*": [40, 60, 71, 88, 89, 96, 96, 101, 112, 113, 114, 123, 125, 131, 149, 153, 159, 172, 172, 186, 191, 208, 224, 249, 258, 273, 286, 311, 321, 322, 333, 343, 349, 355, 364, 373, 386, 392, 396, 409, 413, 436, 453, 454, 476, 489, 500, 514, 534, 538, 564, 590, 603, 617, 628, 669, 733], "ζ = 1/2": [43, 69, 79, 85, 91, 92, 97, 100, 108, 113, 116, 126, 129, 138, 145, 154, 155, 172, 173, 187, 194, 194, 219, 253, 256, 276, 298, 307, 320, 322, 330, 342, 342, 351, 364, 379, 383, 387, 397, 407, 413, 446, 450, 460, 466, 487, 507, 508, 528, 552, 558, 590, 610, 620, 620, 671, 731]}, "(0, 0, ζ)": {"ζ = 0": [0, 0, 0, 85, 85, 98, 101, 101, 110, 118, 120, 120, 129, 138, 138, 151, 165, 165, 179, 184, 184, 245, 245, 254, 254, 264, 266, 321, 321, 344, 344, 349, 350, 375, 375, 387, 387, 390, 401, 403, 403, 415, 415, 470, 487, 512, 512, 522, 533, 533, 537, 579, 579, 632, 632, 646, 734], "ζ = 3/4*": [67, 67, 69, 84, 89, 89, 92, 92, 117, 119, 119, 132, 132, 132, 136, 147, 151, 151, 190, 191, 191, 213, 230, 230, 280, 280, 295, 316, 316, 316, 334, 334, 362, 362, 367, 378, 383, 383, 401, 401, 415, 448, 448, 448, 461, 498, 498, 522, 522, 541, 555, 598, 598, 614, 649, 649, 730], "ζ = 3/2": [55, 63, 63, 90, 103, 105, 105, 108, 108, 110, 110, 120, 120, 126, 154, 154, 166, 172, 172, 180, 192, 198, 221, 221, 261, 261, 283, 307, 307, 308, 346, 346, 364, 371, 371, 381, 381, 384, 390, 410, 410, 440, 447, 447, 474, 474, 490, 520, 520, 552, 556, 592, 632, 632, 644, 644, 729]}}, "density_of_states": {"bin_width_cm-1": 40, "percent_of_modes": [0, 5, 13, 11, 8, 4, 5, 5, 8, 10, 5, 6, 5, 4, 4, 4, 2, 0, 2]}, "mean_frequency_cm-1": 314, "mean_frequency_by_element_cm-1": {"Lu": 136, "U": 175, "O": 415}, "debye_temperature_of_the_mean_frequency_K": 603, "widest_gap_cm-1": 58, "branch_groups": [{"branches": 27, "range_cm-1": [0, 298], "kinetic_energy_percent": {"Lu": 65, "O": 26}}, {"branches": 29, "range_cm-1": [306, 671], "kinetic_energy_percent": {"O": 97}}, {"branches": 1, "range_cm-1": [729, 735], "kinetic_energy_percent": {"O": 100}}], "zero_point_energy_meV_per_atom": 58.4, "vibrational_free_energy_meV_per_atom": {"50 K": 58, "100 K": 56, "200 K": 45, "298 K": 25, "600 K": -72, "1000 K": -257}, "vibrational_entropy_J_per_K_mol_atoms": {"50 K": 2.0, "100 K": 6.5, "200 K": 15.3, "298 K": 22.7, "600 K": 38.1, "1000 K": 50.3}, "isochoric_heat_capacity_J_per_K_mol_atoms": {"50 K": 4.1, "100 K": 9.3, "200 K": 16.4, "298 K": 20.0, "600 K": 23.5, "1000 K": 24.4}, "isochoric_specific_heat_at_298_K_J_per_g_K": 0.257, "mean_on_site_force_constant_N_per_m": {"Lu": 243, "U": 664, "O": 182}, "rms_displacement_along_one_axis_at_298_K_Å": {"Lu": 0.067, "U": 0.054, "O": 0.083}, "rms_displacement_along_one_axis_at_0_K_Å": {"Lu": 0.03, "U": 0.024, "O": 0.056}, "rms_displacement_by_axis_at_298_K_Å": {"Lu": {"c": 0.065, "perpendicular to c": 0.069}, "U": {"c": 0.055, "perpendicular to c": 0.053}, "O": {"c": 0.078, "perpendicular to c": 0.085}}}, "ground_state": {"method": "r²SCAN", "program": "dft", "energy_above_hull_meV_per_atom": 0, "magnetic_order": "none"}, "notes_on_the_results": {"notes": ["The optical frequencies at Γ are without the shift of the longitudinal modes, which takes none above the highest.", "The zone's boundary is listed only where a wave doubles the cell. The softest mode there has 85% of its kinetic energy on Lu and 15% on O. O moves furthest."]}, "run_times": {"this_property": ["r²SCAN single point (19 atoms, 128 k-points): 29 s on 4 vCPUs (Intel Xeon).", "r²SCAN single point, 91 runs: from 15 s (19 atoms, 128 k-points) to 2.6 min (38 atoms, 64 k-points) on 16 vCPUs, summing to 68 min.", "r²SCAN DFPT permittivity and Born charges with their ground state (19 atoms, 81 k-points, 200-point k-mesh for the field's response in a reduced basis): 5.2 min on 16 vCPUs (AMD EPYC).", "phonopy, phonon spectrum and thermal properties from given force constants (19 atoms): 4 s on 4 vCPUs (AMD EPYC).", "phonopy, phonon density of states from given force constants (19 atoms): 2 s on 4 vCPUs (AMD EPYC).", "phonopy, phonon dispersion from given force constants (19 atoms): 3 s on 4 vCPUs (AMD EPYC).", "Together these used 20 vCPU-hours."]}}